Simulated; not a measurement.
{"formula": "LiAc2FeO6", "space_group": "Fm-3m", "property": "relaxed structure and formation energy", "method": {"name": "r²SCAN+U (U = 2.5 eV on Fe)", "program": "dft", "known_error": "On oxides and halides with a U in our tests, it missed measured formation enthalpies by 0.03 eV per atom and volumes by 1% on average."}, "notes": ["A learned potential took the relaxation's first steps, and DFT finished it. No distortion of lower symmetry was looked for, except any that an order of spins or orbitals brings, so the crystal may be unstable against one.", "The values with spin–orbit coupling rest on a further run, with no atom moved and the spins started along c. All the others leave it out.", "The hull is built from a list of measured and predicted phases of these elements, in the same method. Most of those were relaxed by a learned potential and then loosely by DFT, which in a few left the potential's cell as it was.", "The energies of the metals with a U, and of O₂, F₂ and Cl₂, each have a shift that is fitted to measured formation enthalpies.", "The formation energy is relative to bcc Li, Fe's fitted energy, fcc Ac and O₂'s fitted energy.", "Actinium has no stable isotope, so this crystal is radioactive.", "Its gap is called direct or indirect in the zone of the magnetic cell, which is twice as large as the crystal's primitive cell and folds its bands.", "In our tests on oxides, the gap in r²SCAN with a U missed measured ones by 0.5 eV on average, and was about as often too wide as too narrow.", "r²SCAN+U can choose the wrong magnetic order, or give one to a crystal that really has none."], "values": {"formation_energy_eV_per_atom": -2.772, "energy_above_hull_meV_per_atom": 0, "band_gap_eV": 1.58, "gap_is_direct": false, "least_direct_gap_eV": 1.7, "density_g_per_cm3": 8.59, "volume_Å3_per_atom": 11.85, "magnetic_order": "antiferromagnetic", "kind_of_order_is_decided_in_this_method": true, "net_moment_μB_per_formula_unit": 0.0, "formation_energy_with_spin_orbit_eV_per_atom": -2.767, "band_gap_with_spin_orbit_eV": 1.5, "dimensions_of_bonding": 3, "is_polar": false, "nearest_neighbours_Å": {"Fe–O": 1.85, "Li–O": 2.04, "Ac–O": 2.76}, "neighbours": {"Li": "6 O at 2.04 Å [LiO₆ octahedron]", "Fe": "6 O at 1.85 Å [FeO₆ octahedron]", "Ac": "12 O at 2.76 Å [AcO₁₂ cuboctahedron]", "O": "1 Fe at 1.85 Å, 1 Li at 2.04 Å and 4 Ac at 2.76 Å"}, "shortest_distances_of_other_pairs_Å": {"Li–Ac": 3.38, "Fe–Ac": 3.38, "Li–Fe": 3.9, "Ac–Ac": 3.9}, "lowest_mixture_of_other_formulas": [{"formula": "Ac2O2(O2)", "space_group": "C2/m", "share_of_atoms": 0.4, "formation_energy_eV_per_atom": -3.186, "structure_is_by_analogy": true}, {"formula": "AcFeO3", "space_group": "R-3c", "share_of_atoms": 0.333, "formation_energy_eV_per_atom": -2.849, "structure_is_by_analogy": true}, {"formula": "Li3FeO4", "space_group": "P2/c", "share_of_atoms": 0.267, "formation_energy_eV_per_atom": -1.812, "structure_is_by_analogy": true}], "energy_above_that_mixture_meV_per_atom": -65}, "structure": {"cell": {"a": 7.797}, "sites": [["Li", "4a", 0, 0, 0], ["Fe", "4b", 0.5, 0.5, 0.5], ["Ac", "8c", 0.25, 0.25, 0.25], ["O", "24e", 0.2621, 0, 0]], "relaxed_in": "r²SCAN+U (U = 2.5 eV on Fe)", "before_relaxation": {"source": "a calculated one from the Alexandria database", "space_group": "C2/m", "cell": {"a": 9.647, "b": 5.557, "c": 5.593, "beta": 125.39}, "sites": [["Li", "2a", 0, 0, 0], ["Fe", "2d", 0, 0.5, 0.5], ["Ac", "4i", 0.2501, 0, 0.7498], ["O", "4i", 0.2609, 0, 0.2314], ["O", "8j", 0.0151, 0.2604, 0.2767]]}}, "notes_on_the_results": {"notes": ["The crystal's relaxation began in space group C2/m with 10 atoms in the primitive cell, and ended within 0.03 Å of the higher symmetry of space group Fm-3m.", "Through its 6 O, Li shares faces with 8 Ac, and corners with 6 Fe. Through its 6 O, Fe shares faces with 8 Ac, and corners with 6 Li. Through its 12 O, Ac shares faces with 4 Li, 4 Fe and 6 Ac, and corners with 12 Ac.", "No other structure of this formula was found to lie lower.", "Occupations of the d shells' natural orbitals, out of 1 for each spin, with U = 2.5 eV on Fe: Fe, majority 1.00 × 3, 0.68 × 2 and minority 0.45 × 2, 0.21 × 2, 0.20."]}, "run_times": {"relaxation_and_ground_state": ["The learned potential PET-OMat, first guess at the structure, which DFT may not use (10 atoms): 7 s on 4 vCPUs (AMD EPYC).", "r²SCAN+U single point, 12 runs: from 3 s (10 atoms, 4×4×4 k-mesh, light settings) to 45 s (20 atoms, 64 k-points, spin-polarised, light settings) on 4 vCPUs, summing to 3.8 min.", "r²SCAN+U relaxation, 3 runs (spin-polarised): from 62 s (20 atoms, 216 k-points, 2 steps) to 2.4 min (20 atoms, 36 k-points, 11 steps) on 16 vCPUs, summing to 4.9 min.", "r²SCAN+U single point with band energies, 2 runs (20 atoms, 216 k-points, spin-polarised): 41 s (bands at 96 k-points) and 60 s (bands at 18 k-points) on 16 vCPUs.", "r²SCAN+U single point with band energies (20 atoms, 24 k-points, bands at 14 k-points, spin-polarised): 51 s on 4 vCPUs (Intel Xeon).", "r²SCAN+U+SOC single point with band energies (20 atoms, 24 k-points, bands at 14 k-points): 1.8 min on 16 vCPUs (AMD EPYC).", "Together these used 2.5 vCPU-hours."]}}